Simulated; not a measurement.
{"formula": "RbH", "space_group": "Fm-3m", "property": "point defect", "of": {"defect": "interstitial H"}, "method": {"name": "r²SCAN+rVV10 supercell at one k-point, searched from several starting structures in PBEsol, corrected for its size, and set against HSE06's band edges", "program": "VASP 6.6.1, with our DFT code for the band edges and the permittivity, and pydefect 0.10.1 for the correction", "known_error": "Hydrogen's levels were 0.07 eV from measured ones on average in eight semiconductors, though in wide gaps it came out deep where a shallow state is also seen; formation energies were 0.5 eV off for Schottky and Frenkel pairs, nearly all in halides, and a like calculation of neutral oxygen vacancies was 0.8 eV off."}, "notes": ["Charges from +1 to −1 were calculated, in a supercell of 54 atoms whose images lie 12.6 Å apart. There, at one mean-value k-point, away from Γ, VASP relaxed ten defect structures with PBEsol, and then, with r²SCAN+rVV10, the best at each charge that the defect held. A relaxation stops, often at its first step in the second functional, once it is predicted to gain under 4 meV more in the first or 8 meV in the second, and that gain is counted. One that runs out of steps may have up to 50 meV left. The size correction (after Kumagai and Oba) uses a static permittivity of 7.2.", "The remaining notes are on the crystal's structure and ground state.", "The gap in r²SCAN+rVV10 is typically 20 to 30% too narrow, by our tests."], "caution": "Some of these results are doubtful; see the notes after them.", "structure": {"cell": {"a": 5.948}, "sites": [["Rb", "4a", 0, 0, 0], ["H", "4b", 0.5, 0.5, 0.5]], "relaxed_in": "r²SCAN+rVV10", "starting_structure": "a measured one, of the deuterated compound, from the Crystallography Open Database"}, "values": {"host_band_gap_eV": 3.9, "stable_charges": [1, -1], "transition_levels": [{"charges": "+1/-1", "above_valence_band_eV": 2.65, "below_conduction_band_eV": 1.26}], "formation_energy_with_fermi_level_at_valence_band_top_eV": {"+1": -0.86, "0": 1.89, "-1": 4.42}, "formation_energy_with_fermi_level_in_mid_gap_eV": 1.09, "growth_for_these_energies": {"chemical_potentials_from_elements_at_0_K_eV": {"H": -0.56}, "in_equilibrium_with": ["elemental Rb"]}, "capture_of_a_carrier": {"charge_before": -1, "captures": "hole", "zero_phonon_line_eV": 2.54, "relaxation_energy_eV": 1.68, "mean_phonon_energy_meV": null, "huang_rhys_factor": null, "classical_barrier_to_nonradiative_capture_eV": null, "emission_peak_if_radiative_eV": 0.85, "emission_width_at_300_K_eV": 0.75}}, "ground_state": {"method": "r²SCAN+rVV10", "program": "our DFT code", "energy_above_hull_meV_per_atom": 0, "magnetic_order": "none"}, "notes_on_the_results": {"notes": ["Aligned by the mean electrostatic potential, HSE06's valence-band top lies 0.43 eV below r²SCAN+rVV10's, and its conduction-band bottom 0.26 eV above r²SCAN+rVV10's, whose gap is 3.22 eV with the supercell's settings. Unless it is said below, a deep level stays put while those edges move, so its depth changes by that edge's shift.", "The level (+1/−1) takes more than one electron at once (negative U), and there the charge 0 lies 0.11 eV higher.", "At a charge of −1, it has 4 Rb at 2.52 Å and 4 H at 2.92 to 2.97 Å. At a charge of +1, it has 1 H at 0.76 Å.", "By these energies the crystal can't form from H₂ at 1000 K and 1 bar (−0.71 eV for H), so the growth that needs the least of that gas is taken, whether or not it is the best. From H₂ gas at 1000 K and 1 bar, whatever else that would form, H⁺ costs −0.71 eV with the Fermi level at the valence-band top.", "At a charge of −1 the defect can capture a hole from the valence-band top, which frees 2.54 eV. The atoms then rearrange, by 6.4 amu^½ Å in mass-weighted distance, and give 1.68 eV to phonons, so the emission peaks at 0.85 eV. Of that relaxation, 0.39 eV is the correction for the cell's size, mostly for the ions' polarisation beyond it. The motion and its forces are only those within the cell. An atom moves by 1.5 Å or more, so that distance is too long if a like site lies nearer. By the forces that set off that motion, the phonons' mean energy is 38 meV, and so the Huang–Rhys factor is 44. That makes the band 0.60 eV wide at half its height in the cold, and 0.75 eV at 300 K. The two states' parabolas cross 0.11 eV up, which is the classical barrier to capture without light. Any error in HSE06's gap passes into these energies. This capture is at the level (0/−1), 2.54 eV above the valence-band top and 1.37 eV below the conduction-band bottom. That isn't among the levels above, since the state at a charge of 0 misses being stable by 0.11 eV where it comes nearest. In that state, with one unpaired electron and 86% of the atoms' spin on two H and six Rb, it has 1 H at 0.91 Å. One pair of parabolas doesn't describe so long a move, so the phonons' energy, the Huang–Rhys factor and the barrier can't be trusted. The hole is taken from its band's edge, though by this method it first traps itself in this crystal, by 0.61 eV, which would lower the zero-phonon line by as much. In our tests in GaN, this method's emission peaks were 0.15 to 0.9 eV too low.", "With the Fermi level less than 0.86 eV above the valence-band top its energy is below zero, so it would form until it had pushed the Fermi level back.", "Only the nearest neighbours are listed, so longer bonds may be left out. HSE06 often makes so wide a gap too narrow, by a few tenths of an eV or, in the widest, by over 2 eV, so levels may lie further from one edge or both than is given, and one just inside the true gap may be missed. The edges' error also passes into the formation energies of charged states, and of those with a shallow or localised carrier.", "The remaining notes are on the crystal's structure and ground state.", "Learned potentials relaxed some other structures of this formula and put them higher, and DFT didn't calculate them, so one may still be lower."]}, "run_times": {"this_property": ["Our DFT code, r²SCAN single point, 2 runs (2 atoms): 3 s (6×6×6 k-mesh) and 4 s (9×9×9 k-mesh) on 4 vCPUs (AMD EPYC).", "Our DFT code, r²SCAN single point with band energies, 2 runs (2 atoms, 6×6×6 k-mesh): 4 s (bands at 47 k-points) and 4 s (bands at 3 k-points) on 4 vCPUs.", "Our DFT code, HSE06 single point with band energies (2 atoms, 5×5×5 k-mesh, bands at 1 k-point): 5 s on 16 vCPUs (AMD EPYC).", "Our DFT code, r²SCAN single point with band energies (2 atoms, 7×7×7 k-mesh, bands at 4 k-points): 4 s on 4 vCPUs (AMD EPYC).", "Our DFT code, r²SCAN DFPT Γ-point phonons, permittivity and Born charges with their ground state (2 atoms, 6×6×6 k-mesh, further k-points of its own for the field's response): 8 s on 4 vCPUs (AMD EPYC).", "pydefect, finite-size charge corrections, 11 runs: 2 to 3 s each on 4 vCPUs (AMD EPYC), summing to 25 s.", "Its runs, timed or not, include those on the perfect crystal, and any on an element, but not those behind its hull of competing phases."]}}